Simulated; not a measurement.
{"formula": "Cs3KAg2F9", "space_group": "P-3m1", "property": "altermagnetism and spin splitting", "method": {"name": "r²SCAN", "program": "dft", "known_error": "Its classing of a given order agreed with a second analysis for all 137 antiferromagnets in our tests, so it is as sure as the calculated order and structure."}, "notes": ["The remaining notes are on the crystal's structure and ground state.", "r²SCAN can choose the wrong magnetic order, or give one to a crystal that really has none."], "caution": "The crystal's structure or ground state is in some doubt; see the notes after the results.", "structure": {"cell": {"a": 6.387, "c": 7.901}, "sites": [["Cs", "1a", 0, 0, 0], ["Cs", "2d", "1/3", "2/3", 0.3434], ["K", "1b", 0, 0, 0.5], ["Ag", "2d", "1/3", "2/3", 0.852], ["F", "3e", 0.5, 0, 0], ["F", "6i", 0.1793, 0.8207, 0.6954]], "relaxed_in": "r²SCAN", "starting_structure": "a calculated one from the Alexandria database"}, "values": {"is_altermagnet": false, "largest_spin_moment_within_a_sphere_μB": 0.62}, "ground_state": {"method": "r²SCAN", "program": "dft", "energy_above_hull_meV_per_atom": 21, "magnetic_order": "antiferromagnetic"}, "notes_on_the_results": {"notes": ["In the calculated order, spins are opposed in 2/3 of the Ag–Ag pairs at 4.37 Å. The real crystal's pattern can be another.", "It isn't an altermagnet, since a translation takes one spin's atoms to the other's, which makes the two spins' bands the same at every k-point. None of the orders that were searched is one.", "The remaining notes are on the crystal's structure and ground state.", "In its magnetic order, a distortion strains the crystal by up to 1.9% and shifts atoms by up to 0.05 Å, which is averaged out in the structure that is given.", "Without a U, the gap in r²SCAN of a compound with moments on an open d shell can be several times too narrow."]}}